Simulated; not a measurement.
{"formula": "Sc3Zn11", "space_group": "Immm", "property": "plasma frequency and Fermi velocity", "method": {"name": "r²SCAN", "program": "The DFT code and BoltzTraP2 26.3.1", "known_error": "In our tests on 28 metals, its plasma frequencies missed the measured ones by 13% in the median and were mostly too high, most of all in the magnets Fe and FeSn, at 1.7 and 2.6 times the measured."}, "notes": ["BoltzTraP2 interpolated the bands from 1106 irreducible k-points. The sums over the Fermi surface are at 300 K, without spin–orbit coupling. The plasma frequency is Drude's, unscreened. All electrons are taken to have one mean free path λ, which isn't calculated. Correlations that make electrons heavier are left out."], "structure": {"cell": {"a": 4.179, "b": 8.883, "c": 12.063}, "sites": [["Sc", "2a", 0, 0, 0], ["Sc", "4i", 0, 0, 0.29], ["Zn", "2d", 0.5, 0, 0.5], ["Zn", "4h", 0, 0.1763, 0.5], ["Zn", "8l", 0, 0.2802, 0.1379], ["Zn", "8l", 0, 0.3638, 0.3437]], "relaxed_in": "r²SCAN", "starting_structure": "a calculated one from the Open Quantum Materials Database"}, "values": {"plasma_frequency_eV": 4.08, "rms_fermi_velocity_1e5_m_per_s": 4.68, "resistivity_times_mean_free_path_1e-16_ohm_m2": 15.3, "lowest_plasma_frequency_eV": 3.46, "highest_plasma_frequency_eV": 4.82, "resistivity_times_mean_free_path_along_best_axis_1e-16_ohm_m2": 12.1, "resistivity_times_mean_free_path_along_worst_axis_1e-16_ohm_m2": 19.3}, "ground_state": {"method": "r²SCAN", "program": "dft", "energy_above_hull_meV_per_atom": 11, "magnetic_order": "none"}, "notes_on_the_results": {"notes": ["The plasma frequency is 4.82 eV along a, 3.84 along b and 3.46 along c, with a root mean square of 4.08. On their own k-mesh, these sums have 0.47 states per eV and atom at the Fermi level.", "The resistivity times λ is 12.1 × 10⁻¹⁶ Ω m² along a, 16.2 along b and 19.3 along c, with a harmonic mean of 15.3."]}, "run_times": {"this_property": ["r²SCAN single point with band energies, 7 runs (14 atoms, 288 k-points): from 11 s (bands at 76 k-points) to 60 s (bands at 1,106 k-points) on 16 vCPUs (AMD EPYC), summing to 3.0 min.", "BoltzTraP2, band interpolation and Boltzmann transport, 4 runs (14 atoms, 9 bands): from 4 s (76 irreducible k-points) to 11 s (1,106 irreducible k-points) on 4 vCPUs (AMD EPYC), summing to 27 s.", "Together these used 50 vCPU-minutes."]}}